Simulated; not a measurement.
{"formula": "LiAc2SbO6", "space_group": "C2/m", "property": "Mössbauer parameters", "of": {"nucleus": "121Sb"}, "method": {"name": "r²SCAN", "program": "dft", "known_error": "In our tests its isomer shifts missed 16 measured ones by 0.5 mm/s on average, and its quadrupole couplings missed 83 measured ones of various elements, three of them Sb's, by 10% in the median."}, "notes": ["The parameters are for atoms at rest. Velocities are for the γ ray of 37.13 keV. The coupling is eQVzz, for the ground level's tabulated quadrupole moment Q of −543 mb (Stone, IAEA, INDC(NDS)-0833, 2021).", "The isomer shift is against InSb, from the density at the nucleus by a straight line that is fitted to the measured shifts of 16 sites. In our tests that line put InSb itself at +0.47 mm/s, and not at zero. How well it ranks similar crystals hasn't been tested.", "Spin–orbit coupling is left out, which can move the gradients at and beside Sb. In our tests it moved some heavy elements' by next to nothing, and Bi's in Bi₂Se₃ by over half.", "The remaining notes are on the crystal's structure and ground state.", "The gap in r²SCAN is typically 20 to 30% too narrow, by our tests."], "values": {"sites": {"Sb": {"isomer_shift_mm_per_s": 8.14, "quadrupole_coupling_mm_per_s": 0.33, "Vzz_1e21_V_per_m2": -0.75, "asymmetry": 0.45, "Vzz_axis": "at 49° to its shortest bond (to O)"}}}, "structure": {"cell": {"a": 9.915, "b": 5.685, "c": 5.768, "beta": 125.45}, "sites": [["Li", "2a", 0, 0, 0], ["Ac", "4i", 0.2505, 0, 0.7455], ["Sb", "2d", 0, 0.5, 0.5], ["O", "4i", 0.2597, 0, 0.1909], ["O", "8j", 0.0373, 0.256, 0.2975]], "relaxed_in": "r²SCAN", "starting_structure": "a calculated one from the Alexandria database"}, "ground_state": {"method": "r²SCAN", "program": "dft", "energy_above_hull_meV_per_atom": 0, "magnetic_order": "none"}, "notes_on_the_results": {"notes": ["By Löwdin's projections, Sb's valence shell holds 0.91 s and 1.80 p electrons, of which the p orbital along the axis of Vzz holds 0.60 electrons, and the two across it 0.60 each on average. These counts move charge from anions to cations, so they compare only between sites with like neighbours, and to about 0.03 electron. In our tests an imbalance of under 0.2 electron followed the gradient poorly. In a few test crystals an s electron was worth about −19 mm/s of shift, and a p electron +1."]}, "run_times": {"this_property": ["r²SCAN single point with electric field gradients (10 atoms, 300 k-points): 24 s on 4 vCPUs (Intel Xeon).", "r²SCAN single point (10 atoms, 300 k-points): 33 s on 4 vCPUs (Intel Xeon).", "Together these used 3.8 vCPU-minutes."]}}